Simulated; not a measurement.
{"series": "Knocking atoms off a rearranged form of amorphous InGaZnO₄ with OH, then modified (OH replaced by Br: 2 in the cell, or 1.7 per nm²), along the normal", "what_changes": "the kicked atoms", "about": "These values are gathered from the members' own records, and the series may have further members that aren't given here. A pair of members is compared in the methods that have both. The methods disagree on it if two put it in opposite orders, each by more than any stated margin, and it's otherwise too close to tell if one is within that margin. Signs are counted likewise. A percentage is null where the mean size is within the margin. Agreement between methods doesn't show that they're right.", "quantities": [{"quantity": "the frozen removal energy, in eV", "methods_and_checks": ["In VASP, on few k-points. The energy to take the kicked atoms far away with every atom frozen, theirs and the slab's, as single points on the r²SCAN structure. The slab and the free atoms are each neutral, and each the lowest that a few starting spins led to. The other methods start from r²SCAN's electronic states, and only rVV10 has long-range dispersion. Nothing relaxes, so it's more than a desorption energy. It can't be measured."], "members": [{"member": "Br from atom 101, with 1 bond to Ga", "r²SCAN": 4.0, "r²SCAN+rVV10": 4.15, "PBEsol": 3.97, "RPBE": 3.42, "HSE06": 3.94}, {"member": "GaBr from atom 85, with 3 bonds to O", "r²SCAN": 8.47, "r²SCAN+rVV10": 8.84, "PBEsol": 8.22, "RPBE": 6.68, "HSE06": 8.55}], "agreement": {"margin": 0.1, "all methods": {"on_each_member's_sign": {"agree": 2, "disagree": 0}, "on_each_pair's_order": {"agree": 1, "disagree": 0}}, "r²SCAN+rVV10 against r²SCAN": {"on_each_member's_sign": {"agree": 2, "disagree": 0}, "on_each_pair's_order": {"agree": 1, "disagree": 0}, "mean_difference": 0.26, "mean_absolute_difference_as_percent_of_the_mean_size": 4.2, "mean_absolute_difference_in_changes_between_members_as_percent_of_their_mean_size": 4.9}, "PBEsol against r²SCAN": {"on_each_member's_sign": {"agree": 2, "disagree": 0}, "on_each_pair's_order": {"agree": 1, "disagree": 0}, "mean_difference": -0.14, "mean_absolute_difference_as_percent_of_the_mean_size": 2.2, "mean_absolute_difference_in_changes_between_members_as_percent_of_their_mean_size": 4.9}, "RPBE against r²SCAN": {"on_each_member's_sign": {"agree": 2, "disagree": 0}, "on_each_pair's_order": {"agree": 1, "disagree": 0}, "mean_difference": -1.19, "mean_absolute_difference_as_percent_of_the_mean_size": 19.0, "mean_absolute_difference_in_changes_between_members_as_percent_of_their_mean_size": 27.1}, "HSE06 against r²SCAN": {"on_each_member's_sign": {"agree": 2, "disagree": 0}, "on_each_pair's_order": {"agree": 1, "disagree": 0}, "mean_difference": 0.01, "mean_absolute_difference_as_percent_of_the_mean_size": 1.1, "mean_absolute_difference_in_changes_between_members_as_percent_of_their_mean_size": 3.1}}}]}